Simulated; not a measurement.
{"formula": "Y2Pd4SnGe3", "space_group": "P-4m2", "property": "relaxed structure and formation energy", "method": {"name": "r²SCAN", "program": "dft", "known_error": "On alloys and other crystals with few anions or none in our tests, it missed measured formation enthalpies by 0.05 eV per atom and volumes by 1.5% on average. Its competing phases and elements may have used any of our builds. Put on one zero, their energies agreed within 0.13 meV per atom in nine of ten, but about one magnetic run in fifty ended in another state."}, "notes": ["A learned potential took the relaxation's first steps, and DFT finished it. No distortion of lower symmetry was looked for, except any that an order of spins or orbitals brings, so the crystal may be unstable against one.", "The values with spin–orbit coupling rest on a further run, with no atom moved. All the others leave it out.", "The hull is built from a list of measured and predicted phases of these elements, in the same method. Most of those were relaxed by a learned potential and then loosely by DFT, which in a few left the potential's cell as it was.", "In our tests the cohesive energies of 22 transition metals missed by 0.4 eV per atom on average, and a compound carries its elements' errors in proportion.", "The states at the Fermi level are averaged over about 0.1 eV.", "A label such as Pd1 counts that element's sites, in the structure's order.", "Our list of phases has no other structure of this formula, so none was compared.", "r²SCAN puts grey tin, the reference for Sn, about 0.1 eV per atom too far below white tin, the metal (against the real difference in Mehl et al., arXiv:2010.07168). So a metal's formation energy can be about 0.1 eV too high for each Sn atom, as our fit to measured intermetallics also finds, with a wide scatter. That changes its energy above the hull only where elemental Sn is a competing phase."], "structure": {"cell": {"a": 4.183, "c": 10.882}, "sites": [["Y", "2g", 0, 0.5, 0.2333], ["Pd", "1a", 0, 0, 0], ["Pd", "1b", 0.5, 0.5, 0], ["Pd", "2g", 0, 0.5, 0.6486], ["Sn", "1c", 0.5, 0.5, 0.5], ["Ge", "1d", 0, 0, 0.5], ["Ge", "2g", 0, 0.5, 0.8707]], "relaxed_in": "r²SCAN", "before_relaxation": {"source": "a calculated one from the Alexandria database", "space_group": "P-4m2", "cell": {"a": 4.286, "c": 10.655}, "sites": [["Y", "2g", 0, 0.5, 0.2336], ["Pd", "1a", 0, 0, 0], ["Pd", "1b", 0.5, 0.5, 0], ["Pd", "2g", 0, 0.5, 0.6477], ["Sn", "1c", 0.5, 0.5, 0.5], ["Ge", "1d", 0, 0, 0.5], ["Ge", "2g", 0, 0.5, 0.8747]]}}, "values": {"formation_energy_eV_per_atom": -0.784, "energy_above_hull_meV_per_atom": 52, "cohesive_energy_eV_per_atom": 4.74, "band_gap_eV": 0.0, "states_at_fermi_level_per_eV_per_atom": 0.52, "unenhanced_sommerfeld_coefficient_mJ_per_K2_per_mol_of_atoms": 1.22, "density_g_per_cm3": 8.2, "volume_Å3_per_atom": 19.04, "magnetic_order": "none", "formation_energy_with_spin_orbit_eV_per_atom": -0.782, "band_gap_with_spin_orbit_eV": 0.0, "states_at_fermi_level_with_spin_orbit_per_eV_per_atom": 0.52, "dimensions_of_bonding": 3, "is_polar": false, "nearest_neighbours_Å": {"Pd–Ge": 2.42, "Pd–Sn": 2.64, "Y–Ge": 3.17}, "neighbours": {"Y": "6 Ge (4 at 3.17 and 2 at 3.58 Å), 8 Pd (4 at 3.22 and 4 at 3.29 Å) and 2 Sn at 3.58 Å [1 more Ge at 3.95 Å]", "Pd1 and Pd2": "4 Ge at 2.52 Å, 4 Pd at 2.96 Å and 4 Y at 3.29 Å", "Pd3": "3 Ge (1 at 2.42 and 2 at 2.64 Å), 2 Sn at 2.64 Å and 4 Y at 3.22 Å", "Sn": "4 Pd at 2.64 Å, 4 Ge at 2.96 Å and 4 Y at 3.58 Å [distorted cuboctahedron]", "Ge1": "4 Pd at 2.64 Å, 4 Sn at 2.96 Å and 4 Y at 3.58 Å [distorted cuboctahedron]", "Ge2": "5 Pd (1 at 2.42 and 4 at 2.52 Å) and 4 Y at 3.17 Å"}, "lowest_mixture_of_other_formulas": [{"formula": "Y3Pd4Ge4", "space_group": "Immm", "share_of_atoms": 0.55, "formation_energy_eV_per_atom": -0.957, "structure_is_by_analogy": true}, {"formula": "YPd2Ge2", "space_group": "I4/mmm", "share_of_atoms": 0.25, "formation_energy_eV_per_atom": -0.837, "structure_is_by_analogy": true}, {"formula": "PdSn", "space_group": "Pnma", "share_of_atoms": 0.2, "formation_energy_eV_per_atom": -0.503, "structure_is_from": "the Materials Project"}], "energy_above_that_mixture_meV_per_atom": 52}, "notes_on_the_results": {"notes": ["The formation energy is relative to hcp Y (ferromagnetic in r²SCAN, unlike the real metal; the moments lower that metal by about 40 meV per Y atom), fcc Pd (ferromagnetic in r²SCAN, unlike the real metal; the moments lower that metal by about 10 meV per Pd atom), grey Sn and diamond Ge.", "No lower state came from starting with parallel or opposed spins."]}, "run_times": {"relaxation_and_ground_state": ["The learned potential PET-MAD, first guess at the structure, which DFT may not use (10 atoms): 16 s on 4 vCPUs (Intel Xeon).", "r²SCAN single point, 9 runs (10 atoms): from 12 s (216 k-points, light settings) to 30 s (432 k-points) on 4 vCPUs (AMD EPYC), summing to 2.7 min.", "r²SCAN single point, 3 runs (20 atoms, spin-polarised, light settings): from 19 s (98 k-points) to 26 s (108 k-points) on 16 vCPUs (AMD EPYC), summing to 70 s.", "r²SCAN relaxation (10 atoms, 196 k-points, 5 steps): 21 s on 4 vCPUs (AMD EPYC).", "r²SCAN relaxation (10 atoms, 432 k-points, 6 steps): 20 s on 16 vCPUs (AMD EPYC).", "r²SCAN single point with band energies (10 atoms, 256 k-points, bands at 115 k-points): 11 s on 16 vCPUs (AMD EPYC).", "r²SCAN single point with density of states (10 atoms, 147 k-points, 1,176-point k-mesh for the density of states): 42 s on 4 vCPUs (AMD EPYC).", "r²SCAN+SOC single point with density of states (10 atoms, 147 k-points, 1,176-point k-mesh for the density of states): 36 s on 16 vCPUs (AMD EPYC).", "Together these used 53 vCPU-minutes."]}}